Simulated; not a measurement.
{"formula": "TaMnP", "space_group": "Pnma", "property": "orbital make-up of the electronic states", "method": {"name": "r²SCAN, with Löwdin's projections of the states", "program": "our DFT code", "known_error": "In our tests on 61 crystals, our DFT code and VASP agreed within 0.05 eV on a centre and 1 point on a share nine times in ten, but another choice of orbitals often changes a share by 10 to 60% of itself, and typically moves a centre by 0.1 eV, or by 0.3 for an early metal's d and 0.7 for a metal's p."}, "notes": ["Our DFT code projects the states on free atoms' orbitals, made orthogonal by Löwdin's method, and our own script averages over energy, so counts and shares are approximate.", "A shell's centre is the mean energy of the middle 80% of its filled states, over all its element's atoms, and its marks are the means around their 10% and 90% points. Its count includes its share of the bonds, so a formally empty shell has one too.", "Energies are from the Fermi level, and states are counted down to −12 eV, or −17 for Ta 5d and P 3p. A shell may have gaps between its marks, so its centre is a mean and needn't be a level. Weight in a distant band can pull a mark far out, and the centre too.", "Densities of states are of both spins, and are converged to about 5%, except beside narrow peaks and in dips. Those at the Fermi level are averaged over about 0.1 eV, so beside a steep edge they take in its tail.", "The rest of the states lies in shells that aren't named, such as most elements' outer s, or in no orbital, as between the atoms. Most metals' empty p shells aren't projected on, so their neighbours' counts and shares take in part of that weight.", "These states are calculated without spin–orbit coupling, which would split Ta 5d.", "The remaining notes are on the crystal's structure and ground state.", "r²SCAN can give a metal moments that are too large, or that the real one lacks, and can choose the wrong order."], "structure": {"cell": {"a": 6.187, "b": 3.489, "c": 7.36}, "sites": [["Ta", "4c", 0.033, 0.25, 0.1664], ["Mn", "4c", 0.1399, 0.25, 0.5614], ["P", "4c", 0.2676, 0.25, 0.8673]], "relaxed_in": "r²SCAN", "starting_structure": "a calculated one from the Materials Project"}, "values": {"filled_shells": {"Ta 5d": {"electrons_per_atom": 4.3, "centre_eV": -3.52, "lower_mark_eV": -8.3, "upper_mark_eV": -0.8}, "Mn 3d": {"electrons_per_atom": 5.9, "centre_eV": -2.57, "lower_mark_eV": -5.3, "upper_mark_eV": -0.8}, "P 3p": {"electrons_per_atom": 3.7, "centre_eV": -5.86, "lower_mark_eV": -7.8, "upper_mark_eV": -3.3}}, "states_at_the_fermi_level_per_eV_per_atom": 0.49, "mean_states_per_eV_per_atom_in_ranges_from_the_fermi_level": {"−1.5 to 0 eV": 0.56, "−0.3 to 0 eV": 0.47, "0 to 0.3 eV": 0.44, "0 to 1.5 eV": 0.63}, "shares_at_the_fermi_level_percent": {"Mn 3d": 48, "Ta 5d": 40, "P 3p": 5, "the rest": 7}, "states_at_the_fermi_level_per_eV_per_atom_of_its_element": {"Ta 5d": 0.58, "Mn 3d": 0.7, "P 3p": 0.08}}, "ground_state": {"method": "r²SCAN", "program": "our DFT code", "energy_above_hull_meV_per_atom": 0, "magnetic_order": "antiferromagnetic"}, "notes_on_the_results": {"notes": ["Within 1.5 eV of the Fermi level the density of states, per eV and atom and averaged over about 0.1 eV, is highest (0.91) at −1.25 eV. Within 1.5 eV of the Fermi level it is lowest (0.37) at −0.40 eV."]}, "run_times": {"this_property": ["Our DFT code, r²SCAN single point with density of states (12 atoms, 300 k-points, 1,881-point k-mesh for the density of states, spin-polarised): 48 s on 16 vCPUs (AMD EPYC)."]}}